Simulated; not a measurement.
{"step": "MoO(OH)Br2* → MoOBr2* + OH*", "face": "β-Mo₂N(001)", "about": "Part of a network of reactions for the thermal atomic layer deposition of Mo2N on itself. The slab was cut from the crystal at rev-vdW-DF2's lattice (a = 4.244, c = 7.987 Å), and is 10.3 Å thick, with its lowest 67% of atoms held and Mo and N outermost. In rev-vdW-DF2 it had the lowest surface energy of 12 endings with the film's own formula, of 8 low-index faces that aren't polar, each in its smallest cell. In rev-vdW-DF2's tests of this slab with Cl, CO and an adatom, a finer k-mesh than the energies' moved an energy of adsorption by up to 0.03 eV (1.3%), a wider cell (where the site was the same) by 0.01 eV (0.4%), and more held layers by 0.01 eV (0.6%), where the percentages are of those energies' mean size. In rev-vdW-DF2 3.5% of the bulk crystal's phonon modes are imaginary, down to 125i cm⁻¹, so it may distort, though this slab didn't. By that functional's static energies this ending would take up more N wherever the film is stable, so a lone fragment here binds to a face that would probably be partly covered. Vibrations are taken on a rigid slab, so by the reduced mass the stretch of a bond to one of its N, other than H's, can be a quarter or more too low. The film is taken to be this form of the crystal, though it may grow in another, or be amorphous.", "method": "Plane-wave PAW DFT in our DFT code. rev-vdW-DF2 made the structures and vibrations, from starts that learned potentials proposed, and r²SCAN+rVV10, optB88-vdW and RPBE are single points on those structures. optB88-vdW is close kin to rev-vdW-DF2, so their agreement shows little, and RPBE has no dispersion, so it binds large fragments too weakly. A star marks what is adsorbed. Each fragment is alone in its cell on a clean face, where a film that grows is crowded and rough. Energies are electronic, with no zero-point energy unless they say so. The slab is Mo72N36, with its lowest 72 atoms held, in a cell of 1.08 nm² by 25 Å, with a dipole correction. Its k-mesh is 2×2 shifted for structures and 3×3 shifted for energies, which are extrapolated from a Gaussian smearing of 0.2 eV. Each energy had a search for lower electronic states. rev-vdW-DF2's also tested for a magnet, and the other methods have spin only where it found one. Wavenumbers are with the slab held still, so by the reduced mass the stretch of a bond to one of its atoms is too low, by up to about half where that atom is much the lighter. Reactants and products are each at their lowest found, and apart, from runs that aren't among those timed here. Atoms count as bonded within 1.22 times the sum of their covalent radii plus 0.1 Å, and hollows of different stacking aren't told apart.", "search": "The learned potential PET-MAD began 18 scans and 40 guesses with the bonds half made, and refined the lowest, which it also tried at 24 other places. Another learned potential climbed from 32 copies of the lowest tops. DFT tried 4 of the lowest paths, and a lower one may exist. Moves between sites and conformers are taken to be faster than the step. One calculator jumped between all these structures, which is the likely cause of any warning on its trajectory's energy.", "known_errors": ["Against 15 barriers of small molecules on Ru, Rh, Ir and NiAl, derived from measurements (three are those of functionals that match molecular beams, one of them RPBE), the mean absolute error was 0.41 eV (46% of the mean size) in rev-vdW-DF2, 0.50 (55%) in r²SCAN+rVV10, 0.35 (39%) in optB88-vdW and 0.16 (18%) in RPBE. On average rev-vdW-DF2 put the 7 from the gas 0.56 eV (77%) too low, the 5 splittings on the surface 0.29 eV (31%) too low and the 3 recombinations 0.28 eV (22%) too high. In rev-vdW-DF2, 29 differences between them of over 0.2 eV (0.87 on average) were 58% off, and 86% had the right sign. So rev-vdW-DF2 missed our pass mark (0.2 eV and 25%, with differences under 50% off and 85% right in sign). RPBE met it. Trends between faces are barely tested. No measured case had a halogen, a precursor or a large ligand, or was on Mo or a silicide.", "In all 26 whole reactions that were checked against tabulated enthalpies (of metal halides, carbonyls and RuO₄), all four methods put the way from the gaseous precursor to the film too far uphill, by a mean 1.6 to 1.9 eV a molecule (47% to 57% of the mean size). Their spread doesn't show this error, and how it's shared among the steps is unknown.", "A random 162 steps were searched again on PET-MAD alone, about three times as hard and from another seed. In rev-vdW-DF2 its top was over 0.1 eV lower (about 14% of a typical barrier) in 24, and that much higher in 11. Only 10 of the lower ones were converged saddles that lead to the products, and those were at most 0.5 eV lower.", "As a test of the program alone, VASP made r²SCAN+rVV10 single points on the same structures for 1099 steps of smaller fragments without spin. Its barriers differed from our DFT code's by a mean 0.004 eV (0.6% of their mean size), and by at most 0.03."], "outcome": "The top is a saddle that was converged on DFT's forces, with a negative curvature along its mode. DFT relaxations from its two sides gave the structures before and after it. Those could stop at 0.05 eV/Å, so either may be a shelf and no true minimum.", "top_above_the_reactants_eV": {"rev-vdW-DF2": 1.0, "r²SCAN+rVV10": 1.02, "optB88-vdW": 0.98, "RPBE": 0.94, "range": "0.08 eV, 8% of their mean size (0.04 eV without RPBE)"}, "reaction_energy_eV": {"rev-vdW-DF2": 0.87, "r²SCAN+rVV10": 0.95, "optB88-vdW": 0.87, "RPBE": 0.82, "range": "0.13 eV, 15% of their mean size (0.08 eV without RPBE)", "signs": "agree"}, "rates": {"about": "By transition-state theory, at kT/h over the highest in free energy of the top and the two sides, with no tunnelling, diffusion or count of equivalent paths. Where two fragments meet, a constant is per site, and is to be multiplied by both coverages. The adsorbate's atoms vibrate harmonically on a rigid slab, with imaginary modes and those under 50 cm⁻¹ raised to that, which understates the entropy of what is loosely bound.", "°C": [200, 300, 400], "forward": {"rev-vdW-DF2_zero_point_change_to_the_top_eV": -0.03, "rev-vdW-DF2_prefactor_over_the_top_at_300_°C_per_s": "1.4e+13", "log10_rate_constant_per_s": {"rev-vdW-DF2": [2.8, 4.7, 6.0], "r²SCAN+rVV10": [2.6, 4.5, 5.8], "optB88-vdW": [3.0, 4.8, 6.1], "RPBE": [3.5, 5.2, 6.4], "range": [0.9, 0.7, 0.6], "range_without_RPBE": [0.4, 0.3, 0.3]}}, "backward": {"rev-vdW-DF2_zero_point_change_to_the_top_eV": -0.01, "rev-vdW-DF2_prefactor_over_the_top_at_300_°C_per_s": "3.8e+12", "log10_rate_constant_per_s": {"rev-vdW-DF2": [11.4, 11.6, 11.8], "r²SCAN+rVV10": [11.9, 12.0, 12.1], "optB88-vdW": [11.6, 11.8, 11.9], "RPBE": [11.4, 11.6, 11.8], "range": [0.5, 0.4, 0.3], "range_without_RPBE": [0.5, 0.4, 0.3]}}}, "in_rev-vdW-DF2": {"apart": {"MoO(OH)Br2*": "Mo to 4 Mo; Br to 1 Mo (×2); O to 1 Mo (×2)", "MoOBr2*": "Mo to 4 Mo; Br to 1 Mo (×2); O to 1 Mo", "OH*": "O to 2 Mo"}, "along_the_path": {"before": {"eV_against_the_top_on_the_structures_mesh": -0.99, "parting_Mo1–O4_Å": 2.1, "bonded": "Mo to 4 Mo; Br to 1 Mo (×2); O to 1 Mo (×2)"}, "top": {"eV_against_the_top_on_the_structures_mesh": 0.0, "parting_Mo1–O4_Å": 3.19, "bonded": "Mo to 4 Mo; Br to 1 Mo (×2); O to 1 Mo (×2)"}, "after": {"eV_against_the_top_on_the_structures_mesh": -0.18, "parting_Mo1–O4_Å": 3.85, "bonded": "Mo to 4 Mo; Br to 1 Mo (×2); O to 2 Mo; O to 1 Mo"}}, "at_the_top": {"bonds_to_the_slab_Å": {"Mo1–Mo(s)": [2.73, 2.79, 2.86, 3.08], "Br2–Mo(s)": [2.69], "Br3–Mo(s)": [2.65], "O4–Mo(s)": [2.07], "O6–Mo(s)": [2.05]}, "own_bonds_Å": {"Mo1–Br2": 2.54, "Mo1–Br3": 2.54, "O4–H5": 0.98, "Mo1–O6": 1.78}, "bader_charge_e": -1.37, "bader_charges_e": {"Mo1": 1.08, "Br2": -0.49, "Br3": -0.48, "O4": -1.12, "H5": 0.52, "O6": -0.89}, "work_function_eV": {"clean": 4.15, "with_it": 4.34}, "d_band_centre_of_the_bonded_atoms_when_clean_eV": -0.3, "largest_move_of_a_slab_atom_Å": 0.28, "wavenumbers_cm-1": "168i 53 63 70 88 119 123 149 181 217 239 270 398 437 502 723 752 3606", "structure_Å": "Mo1 0.00 0.00 1.72; Br2 -1.27 2.06 2.47; Br3 2.03 -1.38 2.38; O4 2.57 1.88 1.52; H5 2.39 2.73 1.96; O6 -1.32 -1.19 1.79; Mo(s) -1.40 -1.27 -0.26; Mo(s) 1.63 1.66 -0.31; Mo(s) -1.29 1.69 -0.20; Mo(s) 1.51 -1.33 -0.22"}}, "run_times": ["a search for a fragment's poses with the learned potential PET-MAD (114 atoms): 1,074 s on 16 vCPUs (AMD EPYC).", "a search for a step's saddles with the learned potential PET-MAD (114 atoms): 1,426 s on 16 vCPUs (Intel Xeon).", "rev-vdW-DF2 search for a saddle and its ends in our DFT code, with the learned potential PET-MAD choosing the steps, 2 runs (114 atoms): 1,094 to 1,848 s each on 16 vCPUs (AMD EPYC, Intel Xeon).", "rev-vdW-DF2 relaxation of a slab in our DFT code (108 atoms): 56 s on 16 vCPUs (AMD EPYC).", "rev-vdW-DF2 single point on a slab in our DFT code, with a search for lower electronic states, 3 runs (108 to 114 atoms): 35 to 857 s each on 16 vCPUs (AMD EPYC, Intel Xeon).", "r²SCAN+rVV10 single point on a slab in our DFT code, with a search for lower electronic states, 2 runs (108 to 114 atoms): 332 to 469 s each on 16 vCPUs (Intel Xeon).", "optB88-vdW single point on a slab in our DFT code, with a search for lower electronic states, 2 runs (108 to 114 atoms): 214 to 247 s each on 16 vCPUs (Intel Xeon).", "RPBE single point on a slab in our DFT code, with a search for lower electronic states, 2 runs (108 to 114 atoms): 130 to 180 s each on 16 vCPUs (Intel Xeon).", "searches for saddles and their ends with a learned potential, and not DFT (114 atoms): 29 s on one shared H100.", "rev-vdW-DF2 force constants of an adsorbate by finite differences in our DFT code (114 atoms): 783 s on 16 vCPUs (AMD EPYC)."]}